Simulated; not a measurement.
{"formula": "Ba2AgIn2", "space_group": "C2/m", "property": "orbital make-up of the electronic states", "method": {"name": "r²SCAN, with Löwdin's projections of the states", "program": "our DFT code", "known_error": "In our tests on 61 crystals, our DFT code and VASP agreed within 0.05 eV on a centre and 1 point on a share nine times in ten, but another choice of orbitals often changes a share by 10 to 60% of itself, and typically moves a centre by 0.1 eV, or by 0.3 for an early metal's d and 0.7 for a metal's p."}, "notes": ["Our DFT code projects the states on free atoms' orbitals, made orthogonal by Löwdin's method, and our own script averages over energy, so counts and shares are approximate.", "A shell's centre is the mean energy of the middle 80% of its filled states, over all its element's atoms, and its marks are the means around their 10% and 90% points. Its count includes its share of the bonds, so a formally empty shell has one too.", "Energies are from the Fermi level, and states are counted down to −12 eV, or −17 for Ba 5p, In 5s and In 5p. A shell may have gaps between its marks, so its centre is a mean and needn't be a level. Weight in a distant band can pull a mark far out, and the centre too.", "Densities of states are of both spins, and are converged to about 5%, except beside narrow peaks and in dips. Those at the Fermi level are averaged over about 0.1 eV, so beside a steep edge they take in its tail.", "The rest of the states lies in shells that aren't named, such as most elements' outer s, or in no orbital, as between the atoms. Most metals' empty p shells aren't projected on, so their neighbours' counts and shares take in part of that weight.", "The empty d shell of Ba is projected on for the shares, and not for the counts.", "The d shell of Ba is wide enough to take in part of the neighbours' states, so its weight at the Fermi level can be too high.", "These states are calculated without spin–orbit coupling, which would split Ba 5p and In 5p."], "values": {"filled_shells": {"Ba 5p": {"electrons_per_atom": 6.0, "centre_eV": -14.02, "lower_mark_eV": -14.4, "upper_mark_eV": -13.8}, "Ag 4d": {"electrons_per_atom": 9.8, "centre_eV": -4.67, "lower_mark_eV": -5.1, "upper_mark_eV": -4.2}, "In 5s": {"electrons_per_atom": 1.5, "centre_eV": -5.18, "lower_mark_eV": -6.5, "upper_mark_eV": -2.3}, "In 5p": {"electrons_per_atom": 2.8, "centre_eV": -1.37, "lower_mark_eV": -5.7, "upper_mark_eV": -0.2}}, "states_at_the_fermi_level_per_eV_per_atom": 0.78, "mean_states_per_eV_per_atom_in_ranges_from_the_fermi_level": {"−1.5 to 0 eV": 0.67, "−0.3 to 0 eV": 0.84, "0 to 0.3 eV": 0.66, "0 to 1.5 eV": 0.64}, "shares_at_the_fermi_level_percent": {"In 5p": 55, "Ba 5d": 34, "In 5s": 2, "Ag 4d": 2, "the rest": 7}, "states_at_the_fermi_level_per_eV_per_atom_of_its_element": {"Ba 5d": 0.67, "Ag 4d": 0.066, "In 5s": 0.04, "In 5p": 1.06}}, "structure": {"cell": {"a": 11.84, "b": 5.256, "c": 12.519, "beta": 117.63}, "sites": [["Ba", "4i", 0.0865, 0, 0.3835], ["Ba", "4i", 0.3175, 0, 0.8335], ["Ag", "4i", 0.3724, 0, 0.1462], ["In", "4i", 0.0887, 0, 0.9418], ["In", "4i", 0.3863, 0, 0.386]], "relaxed_in": "r²SCAN", "starting_structure": "a calculated one from the Alexandria database"}, "ground_state": {"method": "r²SCAN", "program": "our DFT code", "energy_above_hull_meV_per_atom": 64, "magnetic_order": "none"}, "notes_on_the_results": {"notes": ["Within 1.5 eV of the Fermi level the density of states, per eV and atom and averaged over about 0.1 eV, is highest (1.02) at +1.25 eV. It stays above half of that from +1.07 to +1.48 eV. Within 1.5 eV of the Fermi level it is lowest (0.25) at +0.95 eV."]}, "run_times": {"this_property": ["Our DFT code, r²SCAN single point with density of states, 2 runs (10 atoms, 8×8×8 k-mesh, 14×14×14 k-mesh for the density of states): 1.7 to 2.5 min each on 16 vCPUs.", "Of these, the runs added for the analysis of the shells (methods run: r²SCAN) used 40 vCPU-minutes.", "Of these, the runs added for the analysis of the Fermi level (methods run: r²SCAN) used 27 vCPU-minutes.", "A calculation may also rest on runs that weren't added for it."]}}